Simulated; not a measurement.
{"formula": "Ni3PdZn4", "space_group": "R-3m", "property": "optical response and colour of a metal", "method": {"name": "r²SCAN", "program": "dft", "known_error": "In our tests on 21 metals, its reflectance near 633 nm missed the measured one by 4 percentage points in the median, but by 19 to 28 in copper, TiN and AuAl₂, and in an earlier test by 38 in VN."}, "notes": ["The spectrum is that of independent particles, without local fields or spin–orbit coupling. The free electrons' damping isn't calculated, but taken as 0.1 eV. The transitions between bands are smeared by 0.1 eV, and their lifetimes, which would smooth peaks and dips, are left out.", "A reflectance is a flat surface's at normal incidence, and the colour is that of its mirror reflection in daylight. They and ε are means over polarisations. The film is free-standing and has that mean ε, and the sunlight is AM1.5G. The sphere is far smaller than the wavelength, and a value for a range is a mean over photon energy.", "These are the figures of the magnetic order that is given, and can change much with that order. The plasma energy and colour can be far off if the moments are false.", "The lowest plasmon is taken as the first energy at which ε₁ rises through zero with an ε₂ under 2, or under 5 if that zero is sharp. The strongest peak of energy loss can lie far higher. Over 8 eV ε₁ often grazes zero, so the plasmon can be many eV wide, and another zero could have counted. Its energy hasn't been tested against measurement."], "caution": "The crystal's structure or ground state is in some doubt; see the notes after the results.", "values": {"unscreened_plasma_energy_of_free_electrons_eV": 6.24, "polarisation_of_plasmon_and_onset": "none, as they are those of the mean ε", "lowest_plasmon_eV": 13.65, "interband_onset_eV": null, "reflectance_percent": {"450 nm": 46, "550 nm": 53, "633 nm": 58, "650 nm": 59}, "permittivity_at_633_nm": {"ε1": -5.9, "ε2": 13}, "interband_ε2": {"0.5 eV": 35, "0.75 eV": 21, "1 eV": 17, "1.25 eV": 17, "1.5 eV": 17, "2 eV": 13, "3 eV": 8.3, "5 eV": 6.8}, "plasmonic_quality_−ε1/ε2_at_633_nm": 0.44, "colour_CIELAB": {"L*": 78, "a*": 0, "b*": 8, "C*": 8}, "sunlight_absorbed_by_an_opaque_piece_percent": 36, "daylight_through_a_10_nm_film_percent": 34, "width_of_hyperbolic_range_eV": 0.0, "absorption_of_a_small_sphere_in_water_um2_per_um3": {"400 to 700 nm": 24, "700 to 1350 nm": 6.1}, "mean_interband_ε2_from_800_to_2500_nm": 20}, "structure": {"cell": {"a": 4.098, "c": 20.17}, "sites": [["Ni", "3a", 0, 0, 0], ["Ni", "6c", 0, 0, 0.2506], ["Pd", "3b", 0, 0, 0.5], ["Zn", "6c", 0, 0, 0.1212], ["Zn", "6c", 0, 0, 0.3721]], "relaxed_in": "r²SCAN", "starting_structure": "a calculated one from the Alexandria database"}, "ground_state": {"method": "r²SCAN", "program": "dft", "energy_above_hull_meV_per_atom": 38, "magnetic_order": "ferromagnetic", "kind_of_order_is_decided_in_this_method": false}, "notes_on_the_results": {"notes": ["The mean ε₁ first rises through zero at 3.14 eV, but with an ε₂ of 8.6 that is too damped to count as a plasmon. The lowest zero that is sharp, or has little loss, is the plasmon at 13.65 eV.", "The mean ε₂ of the transitions between bands is already over 1 at 0.3 eV, the lowest energy that is looked at, so no onset is given. A clear window, in which it stays under 1 just above the plasmon, is looked for only where the plasmon lies under 5 eV.", "The absorption of a small sphere of it in water has no strong, clear peak between 0.5 and 5 eV, but rises to 71 μm² per μm³ by 5 eV. The sphere's plasmon needs ε₁ near −3.5 and a small ε₂.", "From 3.09 eV to 3.70 eV, ε₁ is negative for one polarisation and positive for another, and that is the widest of several such stretches. But to count as hyperbolic it has to be larger in size than ε₂ in both, and no such range is 0.05 eV wide. Within that stretch it comes nearest at 3.12 eV, where ε is −0.16 + 9.0i across c and 0.18 + 7.8i along c.", "The remaining notes are on the crystal's structure and ground state.", "The magnetic order is undecided, since the lowest states are too close to rank with confidence. DFT often gives a metal weak moments that the real one lacks, so this one's may not be real."]}, "run_times": {"this_property": ["r²SCAN single point with independent-particle optics (8 atoms, 864 k-points, 114 bands, k·p interpolation between the k-points, spin-polarised): 3.2 min on 4 vCPUs (AMD EPYC)."]}}